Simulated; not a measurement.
{"fragment": "Si(CH3)(N(C(CH3)(NCH3))(CH3))", "formula": "SiC5H12N2", "face": "Ir(111)", "about": "Part of a network of reactions for the thermal atomic layer deposition of Ir on itself. The slab was cut from the crystal at rev-vdW-DF2's lattice (a = 3.859 Å), and is 11.1 Å thick, with its lowest 67% of atoms held. In rev-vdW-DF2's tests of this slab with Cl, CO and an adatom, a finer k-mesh than the energies' moved an energy of adsorption by up to 0.02 eV (1.0%), a wider cell (where the site was the same) by 0.05 eV (2.3%), and more held layers by 0.06 eV (2.9%), where the percentages are of those energies' mean size.", "method": "Plane-wave PAW DFT. rev-vdW-DF2 made the structures and vibrations, from starts that learned potentials proposed, and r²SCAN+rVV10, optB88-vdW and RPBE are single points on those structures. optB88-vdW is close kin to rev-vdW-DF2, so their agreement shows little, and RPBE has no dispersion, so it binds large fragments too weakly. A star marks what is adsorbed. Each fragment is alone in its cell on a clean face, where a film that grows is crowded and rough. Energies are electronic, with no zero-point energy unless they say so. The slab is Ir96, with its lowest 64 atoms held, in a cell of 1.03 nm² by 30 Å, with a dipole correction. Its k-mesh is 2×2 shifted for structures and 3×3 shifted for energies, which are extrapolated from a Gaussian smearing of 0.2 eV. Each energy had a search for lower electronic states. rev-vdW-DF2's also tested for a magnet, and the other methods have spin only where it found one. Free molecules and solids were relaxed in rev-vdW-DF2 too, in cells and meshes of their own, and each method has one cutoff for them and the slab. Atoms count as bonded within 1.22 times the sum of their covalent radii plus 0.1 Å, and hollows of different stacking aren't told apart. Wavenumbers are with the slab held still, so by the reduced mass the stretch of a bond to one of its atoms is too low, by up to about half where that atom is much the lighter.", "search": "The learned potential PET-MAD relaxed 112 starts, which were made by docking it at random sites. It then tried 96 changes to the lowest. Another learned potential relaxed 144 more starts. DFT relaxed 5 of the proposed structures.", "known_errors": ["Against 9 binding energies of H, O and small molecules on Ru, Rh and Ir, derived from measurements, the mean absolute error was 0.33 eV (29% of the mean size) in rev-vdW-DF2, 0.49 (43%) in r²SCAN+rVV10, 0.33 (29%) in optB88-vdW and 0.29 (25%) in RPBE. In rev-vdW-DF2, all of them were too strong. RPBE's error is mostly that of NH₃ and two alkanes, which it binds too weakly or not at all. In rev-vdW-DF2, 7 differences between them of over 0.2 eV (0.61 on average) were 25% off, and 100% had the right sign. So rev-vdW-DF2 missed our pass mark (0.2 eV and 25%, with differences under 50% off and 85% right in sign). Trends between faces are barely tested. No measured case had a halogen, a precursor or a large ligand, or was on Mo or a compound.", "A random 75 early fragments were searched again, about three times as hard and from another seed. In rev-vdW-DF2 that found a state over 0.1 eV lower (3% of a mean formation energy) in 6 of them, by at most 0.8 eV. The larger ones among them had had about 50 to 65 starts on PET-MAD, where later ones have 112."], "first_starts_that_became_something_else_on_PET-MAD": {"[CH3][N]1[C]2([CH3])[N]([CH3])[Si]12[CH3]*": 8}, "formation_energy_eV": {"reaction": "5 CH4(g) + 2 NH3(g) + SiH4(g) → Si(CH3)(N(C(CH3)(NCH3))(CH3))* + 9 H2(g)", "rev-vdW-DF2": 0.93, "r²SCAN+rVV10": 1.03, "optB88-vdW": 0.95, "RPBE": 3.98, "range": "3.05 eV, 177% of their mean size (0.10 eV without RPBE)", "signs": "agree"}, "in_rev-vdW-DF2": {"bonded": "N to 1 Ir (×2); Si to 3 Ir", "bonds_to_the_slab_Å": {"N5–Ir(s)": [2.09], "N11–Ir(s)": [2.22], "Si16–Ir(s)": [2.3, 2.32, 2.8]}, "own_bonds_Å": {"C1–N5": 1.47, "N5–C6": 1.31, "C6–C7": 1.5, "C6–N11": 1.41, "N11–C12": 1.49, "N11–Si16": 1.95, "Si16–C17": 1.88}, "bader_charge_e": 1.02, "bader_charges_e": {"C1": 0.3, "N5": -1.06, "C6": 0.95, "C7": 0.02, "N11": -1.23, "C12": 0.28, "Si16": 2.13, "C17": -0.71}, "work_function_eV": {"clean": 5.75, "with_it": 3.69}, "d_band_centre_of_the_bonded_atoms_when_clean_eV": -2.13, "largest_move_of_a_slab_atom_Å": 0.12, "wavenumbers_cm-1": "58 90 99 111 120 147 152 173 203 211 256 259 288 314 324 366 393 431 466 507 557 619 696 728 757 789 937 994 1006 1077 1085 1098 1101 1131 1209 1240 1352 1369 1387 1392 1397 1400 1414 1421 1430 1442 1462 1544 2913 2915 2933 2949 2973 2981 3001 3002 3010 3011 3029 3089", "poses_and_their_eV_above_it_on_the_structures_mesh": [["N to 1 Ir (×2); Si to 3 Ir", 0.0], ["N to 1 Ir (×2); Si to 3 Ir", 0.02], ["N to 1 Ir (×2); C to 1 Ir; Si to 3 Ir", 0.08], ["N to 2 Ir; C to 1 Ir; N to 1 Ir; Si to 3 Ir", 0.11]], "structure_Å": "C1 0.00 0.00 2.95; H2 0.09 -0.41 3.97; H3 -0.78 -0.56 2.42; H4 -0.31 1.06 2.98; N5 1.26 -0.15 2.20; C6 2.39 -0.03 2.85; C7 2.44 0.54 4.24; H8 3.18 1.35 4.27; H9 2.74 -0.21 4.98; H10 1.48 0.97 4.54; N11 3.61 -0.43 2.26; C12 4.83 0.02 2.98; H13 4.82 -0.29 4.04; H14 4.94 1.11 2.90; H15 5.70 -0.44 2.49; Si16 3.71 -2.33 1.87; C17 3.69 -3.12 3.57; H18 2.76 -2.87 4.11; H19 3.73 -4.21 3.43; H20 4.56 -2.82 4.18; Ir(s) 1.04 -0.24 0.12; Ir(s) 3.78 -0.19 0.07; Ir(s) 2.33 -2.65 0.05; Ir(s) 5.19 -2.62 0.10"}, "run_times": ["a search for a fragment's poses with the learned potential PET-MAD (116 atoms): 955 s on 16 vCPUs (AMD EPYC).", "relaxations with a learned potential, and not DFT (116 atoms): 23 s on one shared H100.", "rev-vdW-DF2 relaxation of a slab, 6 runs (96 to 116 atoms): 58 to 862 s each on 16 vCPUs (AMD EPYC, Intel Xeon).", "rev-vdW-DF2 single point on a slab, with a search for lower electronic states, 4 runs (96 to 116 atoms): 37 to 2,164 s each on 16 vCPUs (AMD EPYC, Intel Xeon).", "r²SCAN+rVV10 single point on a slab, with a search for lower electronic states, 2 runs (96 to 116 atoms): 276 to 325 s each on 16 vCPUs (AMD EPYC).", "optB88-vdW single point on a slab, with a search for lower electronic states, 2 runs (96 to 116 atoms): 70 to 101 s each on 16 vCPUs (AMD EPYC).", "RPBE single point on a slab, with a search for lower electronic states, 2 runs (96 to 116 atoms): 52 to 261 s each on 16 vCPUs (AMD EPYC, Intel Xeon).", "rev-vdW-DF2 force constants of an adsorbate by finite differences in the DFT code, 4 runs (116 atoms): 779 to 1,748 s each on 16 vCPUs (AMD EPYC, Intel Xeon)."]}